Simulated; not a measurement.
{"formula": "Y2RuSi2", "space_group": "P4/mbm", "property": "band gap", "method": {"name": "HSE06, without phonons or spin–orbit coupling", "program": "dft", "known_error": "In our tests HSE06 closed several narrow gaps, of up to 0.3 eV, and an optical one of 0.75 eV. A zero can also be false where the real crystal has a lower symmetry."}, "structure": {"cell": {"a": 6.664, "c": 4.308}, "sites": [["Y", "4g", 0.1762, 0.6762, 0], ["Ru", "2b", 0, 0, 0.5], ["Si", "4h", 0.3697, 0.8697, 0.5]], "relaxed_in": "r²SCAN", "starting_structure": "a calculated one from the Alexandria database"}, "values": {"band_gap_eV": 0.0}, "ground_state": {"method": "r²SCAN", "program": "dft", "energy_above_hull_meV_per_atom": 110, "band_gap_eV": 0.0, "magnetic_order": "none"}, "notes_on_the_results": {"notes": ["The remaining notes are on the crystal's structure and ground state.", "The crystal lies 110 meV per atom above another structure of this formula, one built by analogy with a form of Y₂RuGe₂, in space group C2/m."]}, "run_times": {"this_property": ["HSE06 single point with band energies (10 atoms, 108 k-points, bands at 6 k-points): 20 s on 16 vCPUs (Intel Xeon)."]}}